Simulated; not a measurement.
{"formula": "LaMn4O(BO3)3", "space_group": "Cm", "property": "relaxed structure and formation energy", "method": {"name": "r²SCAN+U (U = 1.7 eV on Mn)", "program": "dft", "known_error": "On oxides and halides with a U in our tests, it missed measured formation enthalpies by 0.03 eV per atom and volumes by 1% on average. Its competing phases and elements may have used one too. Put on one zero, their energies agreed within 0.13 meV per atom in nine of ten, but about one magnetic run in fifty ended in another state."}, "notes": ["A learned potential took the relaxation's first steps, and DFT finished it. No distortion of lower symmetry was looked for, except any that an order of spins or orbitals brings, so the crystal may be unstable against one.", "The hull is built from a list of measured and predicted phases of these elements, in the same method. Most of those were relaxed by a learned potential and then loosely by DFT, which in a few left the potential's cell as it was.", "The energies of the metals with a U, and of O₂, F₂ and Cl₂, each have a shift that is fitted to measured formation enthalpies.", "A label such as Mn1 counts that element's sites, in the structure's order.", "Our list of phases has no other structure of this formula, so none was compared.", "In our tests on oxides of divalent Mn or Ni, the gap in r²SCAN with a U was mostly too narrow, by up to 1.8 eV.", "r²SCAN+U can choose the wrong magnetic order, or give one to a crystal that really has none."], "values": {"formation_energy_eV_per_atom": -2.573, "energy_above_hull_meV_per_atom": 40, "band_gap_eV": 2.91, "gap_is_direct": false, "least_direct_gap_eV": 3.11, "density_g_per_cm3": 4.45, "volume_Å3_per_atom": 11.42, "magnetic_order": "antiferromagnetic", "kind_of_order_is_decided_in_this_method": true, "net_moment_μB_per_formula_unit": 0.0, "dimensions_of_bonding": 3, "is_polar": true, "nearest_neighbours_Å": {"B–O": 1.37, "Mn–O": 2.1, "La–O": 2.3}, "neighbours": {"La": "8 O at 2.30 to 2.89 Å", "Mn1": "6 O at 2.10 to 2.28 Å [MnO₆ octahedron, angles 79 to 100°]", "Mn2": "6 O at 2.13 to 2.56 Å [1 more O at 2.83 Å]", "B1 and B2": "3 O at 1.37 to 1.39 Å", "O1": "1 B at 1.37 Å and 2 La at 2.40 and 2.47 Å", "O2": "2 Mn at 2.10 Å and 2 La at 2.30 and 2.31 Å", "O3": "1 B at 1.39 Å, 2 Mn at 2.18 and 2.19 Å and 1 La at 2.59 Å", "O4": "1 B at 1.38 Å, 3 Mn (1 at 2.27, 1 at 2.28 and 1 at 2.56 Å) and 1 La at 2.89 Å", "O5 and O6": "1 B at 1.37 to 1.38 Å and 3 Mn at 2.13 to 2.45 Å"}, "shortest_distances_of_other_pairs_Å": {"Mn–B": 2.65, "La–B": 3.12, "Mn–Mn": 3.35, "La–La": 3.45, "La–Mn": 3.6}, "lowest_mixture_of_other_formulas": [{"formula": "Mn3(BO3)2", "space_group": "Pnnm", "share_of_atoms": 0.611, "formation_energy_eV_per_atom": -2.359}, {"formula": "LaBO3", "space_group": "Pnma", "share_of_atoms": 0.278, "formation_energy_eV_per_atom": -3.432, "structure_is_from": "the Materials Project"}, {"formula": "MnO", "space_group": "Fm-3m", "share_of_atoms": 0.111, "formation_energy_eV_per_atom": -1.97, "structure_is_from": "the Materials Project"}], "energy_above_that_mixture_meV_per_atom": 40}, "structure": {"cell": {"a": 7.816, "b": 15.512, "c": 3.447, "beta": 100.25}, "sites": [["La", "2a", -0.0022, 0, -0.0017], ["Mn", "4b", 0.1557, 0.3845, 0.3476], ["Mn", "4b", 0.2968, 0.1783, 0.6775], ["B", "2a", 0.3994, 0, 0.7248], ["B", "4b", 0.4762, 0.3011, 0.1058], ["O", "2a", 0.2223, 0, 0.6032], ["O", "2a", 0.799, 0, 0.4152], ["O", "4b", 0.129, 0.1532, 0.1115], ["O", "4b", 0.3212, 0.3353, 0.9133], ["O", "4b", 0.478, 0.2235, 0.2974], ["O", "4b", 0.4852, 0.0776, 0.7835]], "relaxed_in": "r²SCAN+U (U = 1.7 eV on Mn)", "before_relaxation": {"source": "a calculated one from the Open Quantum Materials Database", "space_group": "Cm", "cell": {"a": 7.817, "b": 15.522, "c": 3.422, "beta": 100.26}, "sites": [["La", "2a", 0, 0, 0], ["Mn", "4b", 0.1565, 0.3844, 0.3465], ["Mn", "4b", 0.2959, 0.1784, 0.6839], ["B", "2a", 0.4015, 0, 0.7256], ["B", "4b", 0.4747, 0.3007, 0.1035], ["O", "2a", 0.2233, 0, 0.6063], ["O", "2a", 0.8022, 0, 0.4154], ["O", "4b", 0.1266, 0.152, 0.1165], ["O", "4b", 0.3186, 0.3334, 0.9023], ["O", "4b", 0.477, 0.2226, 0.2953], ["O", "4b", 0.4875, 0.0779, 0.7832]]}}, "notes_on_the_results": {"notes": ["Through its 8 O, La shares edges with 2 La, 4 Mn and 2 B, and corners with 6 Mn and 2 B. Through its 6 O, Mn1 shares edges with 2 La and 4 Mn, and corners with 3 Mn (Mn–O–Mn 93 to 120°) and 5 B. Through its 6 O, Mn2 shares edges with 4 Mn and 1 B, and corners with 3 La, 2 Mn (Mn–O–Mn 93 to 120°) and 4 B. Through its 3 O, B1 shares corners with 2 La and 6 Mn. Through its 3 O, B2 shares edges with 1 La and 1 Mn, and corners with 6 Mn.", "The formation energy is relative to double hcp La, Mn's fitted energy, α-rhombohedral B and O₂'s fitted energy.", "Occupations of the d shells' natural orbitals, out of 1 for each spin, with U = 1.7 eV on Mn: Mn1, majority 1.00 × 3, 0.99 × 2 and minority 0.09, 0.07, 0.03 × 2, 0.02; Mn2, majority 1.00 × 3, 0.99 × 2 and minority 0.08, 0.07, 0.03, 0.02 × 2.", "The band gap is indirect, from the zone-boundary point k = (0, 0, 0.5) to Γ. The least direct gap lies at Γ. Here k is in the reciprocal axes of the conventional cell."]}, "run_times": {"relaxation_and_ground_state": ["The learned potential PET-OMat, first guess at the structure, which DFT may not use (18 atoms): 12 s on 4 vCPUs (AMD EPYC).", "r²SCAN+U single point, 4 runs (18 atoms, 48 k-points, spin-polarised): from 22 s (light settings) to 34 s on 4 vCPUs (AMD EPYC), summing to 1.8 min.", "r²SCAN+U single point, 18 runs (spin-polarised): from 9 s (18 atoms, 48 k-points, light settings) to 33 s (18 atoms, 192 k-points) on 16 vCPUs (AMD EPYC), summing to 4.6 min.", "r²SCAN+U relaxation, 2 runs (18 atoms, spin-polarised): 23 s (48 k-points, 6 steps) and 92 s (192 k-points, 8 steps) on 16 vCPUs (AMD EPYC).", "r²SCAN+U single point with band energies, 2 runs (18 atoms, 192 k-points, spin-polarised): 39 s (bands at 22 k-points) and 74 s (bands at 176 k-points) on 16 vCPUs (AMD EPYC).", "Together these used 2.4 vCPU-hours."]}}